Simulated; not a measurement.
{"formula": "MnFe2O4", "space_group": "Fd-3m", "property": "a magnetic insulator's quasiparticle gap, and each spin's band edges", "method": {"name": "spin-polarised G₀W₀, starting from the crystal as relaxed in r²SCAN+U (U = 1.7 eV on Mn and 2.5 eV on Fe)", "program": "VASP 6.6.1; our DFT code", "settings": {"start": "r²SCAN+U"}, "as_run": ["The shifts are those of like states in self-consistent r²SCAN+U, at the edges' k-points and others near them in energy. That run has a U of 4 eV, starts from the collinear filling of the d orbitals, and tries no other."], "by_quantity": ["band gap, least direct gap: G₀W₀ from r²SCAN+U", "band gap: G₀W₀ from r²SCAN+U with spin–orbit coupling"], "spin_orbit_shift_from": {"band gap": "r²SCAN+U"}, "in_general": "One step of many-body perturbation theory corrects each spin's band edges, in the ground state's magnetic order. Multiplets and phonons are left out, as is spin–orbit coupling unless named. Against 15 magnets' measured, mostly optical gaps, G₀W₀ from r²SCAN missed by 0.35 eV on average. From HSE06 it was near for Mn²⁺, and otherwise 0.8–1.8 eV too wide. In one more, nearly gapless in r²SCAN, both were far too narrow. VASP calculates every self-energy. Our own scripts extrapolate its results in mesh and basis, carry the basis's effect from state to state by a fit, interpolate between k-points, and add spin–orbit shifts from r²SCAN+U, or else PBEsol+U.", "caveats": ["In tests on several magnets, a second GW code with other pseudopotentials gave gaps up to 0.6 eV wider or narrower, which the stated numerical error doesn't cover.", "Iron's U was chosen here to suit measured enthalpies, one measured voltage and the measured band gap of Fe₂O₃.", "It is calculated as a normal spinel, with all the Mn on the tetrahedral sites. Real samples are partly inverted."]}, "values": {"band_gap_by_G₀W₀_from_r²SCAN+U_in_eV": 1.81, "least_direct_gap_within_one_spin_by_G₀W₀_from_r²SCAN+U_in_eV": 1.81, "splitting_of_the_conduction_edge_between_the_spins_by_G₀W₀_from_r²SCAN+U_in_eV": 2.09, "splitting_of_the_valence_edge_between_the_spins_by_G₀W₀_from_r²SCAN+U_in_eV": 1.1, "edges_in_opposite_spins_by_G₀W₀_from_r²SCAN+U": false, "band_gap_of_the_r²SCAN+U_run_from_which_G₀W₀_starts_in_eV": 0.93, "margin_from_the_conduction_edge_up_to_the_lowest_empty_d_level_by_G₀W₀_from_r²SCAN+U_in_eV": 0, "band_gap_by_G₀W₀_from_r²SCAN+U_with_spin–orbit_coupling_in_eV": 1.82, "splitting_of_the_conduction_edge_between_the_spins_by_G₀W₀_from_r²SCAN+U_with_spin–orbit_coupling_in_eV": 2.08, "margin_from_the_conduction_edge_up_to_the_lowest_empty_d_level_by_G₀W₀_from_r²SCAN+U_with_spin–orbit_coupling_in_eV": 0}, "structure": {"origin_choice": 2, "cell": {"a": 8.532}, "sites": [["Mn", "8a", 0.125, 0.125, 0.125], ["Fe", "16d", 0.5, 0.5, 0.5], ["O", "32e", 0.2613, 0.2613, 0.2613]], "relaxed_in": "r²SCAN+U (U = 1.7 eV on Mn and 2.5 eV on Fe)", "starting_structure": "a measured one from the Crystallography Open Database"}, "notes_on_the_results": {"notes": ["G₀W₀ from r²SCAN+U, by VASP, on its structure and magnetic order from r²SCAN+U, with the screening's full dependence on frequency and without spin–orbit coupling or phonons. The start has a U of 2.5 eV on Fe and 1.7 eV on Mn, on which the result depends. G₀W₀'s self-energy takes that term's place.", "Band gap by G₀W₀: 1.81 eV, direct, at Γ. Both edges belong to the minority spin.", "The valence top of the minority spin lies 1.10 eV above the other spin's, and the conduction bottom of the minority spin lies 2.09 eV below the other spin's. In r²SCAN+U the two bottoms lie 2.33 eV apart.", "By their charge within the atoms' spheres, the states at the top are 49% Mn d and 38% O p, and those at the bottom 81% Fe d. Those at the other spin's bottom are 21% O s. At the other spin's bottom, most of the charge lies between the spheres. In these runs r²SCAN+U's own gap is 0.93 eV. The electrons' permittivity ε∞, in the RPA on r²SCAN+U's orbitals, is 5.6 on the finest mesh, and 6.7 on the one before. The quasiparticles' weights Z are 0.71 at the top and 0.68 at the bottom.", "Convergence: meshes of 4 and 32 k-points, with the screening and the empty bands cut off at 100 eV, put the two edge states 2.13 eV apart. Extrapolating the mesh changes that by +0.01 eV, and extrapolating the basis by −0.33 eV. These steps are numerical, and only their sum is G₀W₀'s gap. The basis's effect was found on a coarse mesh, with cutoffs of up to 360 eV, and carried to these states by a fit on their orbitals. The gap's numerical error is about ±0.09 eV, mostly from the basis. The error of the conduction bottoms' distance is about ±0.12 eV.", "With spin–orbit coupling and the spins along c, the gap is 1.82 eV and the two spins' conduction bottoms lie 2.08 eV apart. The shifts are those of like states in self-consistent r²SCAN+U, at the edges' k-points and others near them in energy. That run has a U of 4 eV, starts from the collinear filling of the d orbitals, and tries no other."], "on_the_method": {"caveats": ["The gap's numerical error is about ±0.09 eV, mostly from the basis.", "The error of the conduction bottoms' distance is about ±0.12 eV."], "uncertainty_of_the_calculation": {"band gap": "0.09 eV"}}}, "run_times": {"this_calculation": ["Our DFT code, r²SCAN+U single point with band energies (14 atoms, 6×6×6 k-mesh, bands at 2 k-points, spin-polarised): 19 s on 4 vCPUs (Intel Xeon)."]}}